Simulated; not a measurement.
{"formula": "SiC", "crystal": "4H-SiC", "space_group": "P6_3mc", "property": "how much a point defect lowers the lattice thermal conductivity", "of": {"defect": "Fe on Si's site", "site": "2b (0.3333, 0.6667, 0.25)", "charge": 0, "unpaired_electrons": 0, "guest's_distance_from_that_site_in_r²SCAN_Å": 0.01, "masses_amu": {"Fe": 55.8, "Si": 28.1}, "1e20_per_cm3_as_percent_of_the_atoms": 0.1}, "series": ["Defects on Si's site in 4H-SiC, at a charge of 0, as scatterers of heat", "Fe on Si's site in 4H-SiC, at each charge, as a scatterer of heat", "Fe on Si's site in different crystals, at a charge of 0, as a scatterer of heat"], "method": {"programs": "VASP 6.6.1 for the forces, phono3py 4.13 for three-phonon scattering and the Boltzmann equation, FourPhonon 1.3 for four-phonon scattering, and our own scripts for the sum over the three lowest branches, isotope scattering (by Tamura's formula), relaxations, force constants and T-matrix", "steps": ["The defect's spin and starting structure were taken from a separate search of ours in VASP, among several structures. By that search's energies in r²SCAN, set against HSE06's band edges, this is its stable charge for Fermi levels from 0.91 to 1.42 eV above the valence-band top, in a gap of 3.14 eV.", "It was relaxed in r²SCAN in supercells of 72 and 256 sites, and from r²SCAN's structure in HSE06 and in PBEsol in 72, each at that method's own lattice constants. Since one k-point can distort a defect in the small supercell, r²SCAN relaxed it there with 3 symmetric ones, and the force that one alone then leaves was taken out of the other two methods' relaxations. Its distances and stretching constants are given for the large supercell in r²SCAN, and for the small one in the other two.", "In each of those, force constants were calculated for the guest and its first neighbours, and for any far-moved or spin-bearing atoms and their neighbours, by moves of ±0.02 Å, with symmetry used for equivalent atoms. In r²SCAN's small supercell that was done for the nearest 17 atoms, out to about the second neighbours, and every method takes the outer ones' part from there. HSE06 and PBEsol take the change from the small supercell to the large one from r²SCAN. Further out, to about 8 Å, the change in the force constants comes from the defect's strain and the pure crystal's third-order constants.", "Each phonon's rate of scattering is the T-matrix's, which holds to all orders for one defect in an endless crystal (after Mingo and others, 2010). It's averaged over the defect's orientations, multiplied by the concentration, and added to the phonon's other rates. A rate that is given for a frequency is a weighted mean over the phonons within about 12% of it, each scaled to it as the fourth power (or within about 20% and as the square, for the pure crystal's). So near a sharp resonance it can be far from the rate at that very frequency. Mass and bonds interfere, so their separate parts don't add up to the whole. A resonance here is a frequency at which one scattering channel's phase shift rises through an odd multiple of π/2, where that channel scatters as strongly as it can. It may be sharp or very broad, and is counted only if the shift goes on by at least 0.1π before it falls back. The shifts are found with the crystal's spectrum smoothed over about 0.2% of its highest frequency, so a resonance that needs a sharper feature of that spectrum, such as a flat band's edge, isn't counted. In 200 tests on coarser grids of frequencies and wavevectors, 96% gave the same result within 3%. In the others the lowest resonance moved by up to 60%, or was found on only one grid.", "The pure crystal was relaxed in each method, at 0 K and with no thermal expansion. HSE06's was relaxed in r²SCAN with the hybrid's change in the forces and stress added, as found in a supercell of 72 atoms.", "Its harmonic force constants come from moving each atom by ±0.02 Å, in r²SCAN in a supercell of 256 atoms. HSE06's and PBEsol's are those, plus the method's own difference from r²SCAN in 72 atoms. Each supercell has one k-point, away from Γ, and a cutoff of 420 eV. The dipoles' long-range part has VASP's Born charges in PBEsol, and the electronic permittivity in r²SCAN from our DFT code. It's multiplied by 1.02 in HSE06 and 0.92 in PBEsol, as fitted to their distant force constants.", "Its third- and fourth-order constants were fitted to the forces in small, randomly shaken supercells, in r²SCAN and in PBEsol. HSE06 has no fit of its own. It takes r²SCAN's, with the third order multiplied by 1.03, the ratio of the two methods' cubic forces in one shaken supercell.", "The conductivity is the lattice's alone, with three-phonon, four-phonon and natural isotope scattering, and is a mean over directions unless one is named. Relaxation times were summed over a mesh of 3,703 wavevectors, except in the three lowest branches, which our own script summed over 6,000 distinct ones that crowd towards Γ. There the three- and four-phonon rates are interpolated, with the three-phonon ones near Γ calculated on meshes two and four times as fine. For longer waves than were calculated, both are taken to fall as the square of the frequency. What the full solution of the Boltzmann equation adds to the relaxation times' result was taken from a mesh of 1,125 wavevectors, and the tunnelling between branches was added."], "known_error": "This method missed our pass mark against measurements at 300 K. For 11 impurities that give few free carriers, r²SCAN's added thermal resistivity is typically off by a factor of 1.6, either way, where the mark was 1.5. The worst three are off by 2.5 to 3, and the conductivity itself typically by 22%. Of 21 pairs of their samples that differ clearly, 15 are in the right order. A twelfth impurity gave no result. The change in the force constants is cut off beyond the nearest atoms, in every method alike. Against r²SCAN's own forces for a frozen sound wave, on ten dopants, that put the bonds' part of the scattering off by about 10% in the middle of the acoustic band, and by a typical factor of 1.5 (2.7 at worst) at the lowest frequencies tested, either way. Against published calculations of 12 defects, r²SCAN's added resistivity is within 40% for nine. For three shallow dopants it's about two to four times smaller than theirs, which we haven't explained."}, "results": {"r²SCAN": {"mean_conductivity_at_300_K_W_per_m_K": {"pure": 412, "1e17 per cm³": 411, "1e18 per cm³": 405, "1e19 per cm³": 362, "1e20 per cm³": 235, "1e21 per cm³": 107}, "defects_per_cm3_that_lower_it_by": {"a tenth": 7.8e+18, "half": 1.6e+20}, "with_1e20_defects_per_cm3": {"fall_at_300_K_percent": 43, "added_thermal_resistivity_at_300_K_m_K_per_kW": 1.8, "conductivity_at_300_K_with_part_of_the_scattering_W_per_m_K": {"the change of mass alone": 268, "the change of the bonds alone": 342}, "other_conductivities_W_per_m_K": {"across c, at 300 K": {"pure": 438, "with_defects": 242}, "along c, at 300 K": {"pure": 360, "with_defects": 223}, "at 200 K": {"pure": 898, "with_defects": 431}, "at 400 K": {"pure": 260, "with_defects": 165}, "at 600 K": {"pure": 150, "with_defects": 107}, "with boundaries that limit free paths to 20 nm, at 300 K": {"pure": 32.1, "with_defects": 25.8}, "with boundaries that limit free paths to 100 nm, at 300 K": {"pure": 93.8, "with_defects": 57.4}, "with boundaries that limit free paths to 1000 nm, at 300 K": {"pure": 233, "with_defects": 117}}, "below_which_half_of_the_heat_is_carried_by_relaxation_times_at_300_K": {"frequency_THz": {"pure": 5.1}, "free_path_nm": {"pure": 700}}, "mean_scattering_rates_of_phonons_at_300_K_per_ns": {"2 THz": {"by_the_defects": 0.12, "by_their_mass_alone": 0.076, "by_their_bonds_alone": 0.04, "in_the_pure_crystal": 1.9}, "3 THz": {"by_the_defects": 0.72, "by_their_mass_alone": 0.44, "by_their_bonds_alone": 0.21, "in_the_pure_crystal": 6.6}, "4 THz": {"by_the_defects": 3.0, "by_their_mass_alone": 1.8, "by_their_bonds_alone": 0.66, "in_the_pure_crystal": 6.6}, "6 THz": {"by_the_defects": 63, "by_their_mass_alone": 22, "by_their_bonds_alone": 3.5, "in_the_pure_crystal": 22}, "8 THz": {"by_the_defects": 130, "by_their_mass_alone": 100, "by_their_bonds_alone": 19, "in_the_pure_crystal": 30}, "12 THz": {"by_the_defects": 68, "by_their_mass_alone": 46, "by_their_bonds_alone": 34, "in_the_pure_crystal": 100}}}, "lowest_resonance": {"frequency_THz": 7.3}, "the_guest's_neighbours": [{"to": "3 C", "distance_Å": 1.9, "stretching_constant_eV_per_Å2": 9.8}, {"to": "1 C", "distance_Å": 1.92, "stretching_constant_eV_per_Å2": 9.9}], "Si's_neighbours_in_the_pure_crystal": [{"to": "4 C", "distance_Å": 1.89, "stretching_constant_eV_per_Å2": 10.0}], "principal_stiffnesses_against_moving_that_atom_alone_eV_per_Å2": {"Fe": [23.0, 23.0, 23.3], "Si in the pure crystal": [25.7, 26.5, 26.5]}}, "HSE06": {"mean_conductivity_at_300_K_W_per_m_K": {"pure": 454, "1e17 per cm³": 453, "1e18 per cm³": 447, "1e19 per cm³": 399, "1e20 per cm³": 255, "1e21 per cm³": 114}, "defects_per_cm3_that_lower_it_by": {"a tenth": 7.9e+18, "half": 1.5e+20}, "with_1e20_defects_per_cm3": {"fall_at_300_K_percent": 44, "added_thermal_resistivity_at_300_K_m_K_per_kW": 1.7, "conductivity_at_300_K_with_part_of_the_scattering_W_per_m_K": {"the change of mass alone": 289, "the change of the bonds alone": 383}, "other_conductivities_W_per_m_K": {"across c, at 300 K": {"pure": 482, "with_defects": 263}, "along c, at 300 K": {"pure": 396, "with_defects": 241}, "at 200 K": {"pure": 973, "with_defects": 459}, "at 400 K": {"pure": 287, "with_defects": 180}, "at 600 K": {"pure": 165, "with_defects": 118}, "with boundaries that limit free paths to 20 nm, at 300 K": {"pure": 33.0, "with_defects": 26.8}, "with boundaries that limit free paths to 100 nm, at 300 K": {"pure": 98.2, "with_defects": 60.8}, "with boundaries that limit free paths to 1000 nm, at 300 K": {"pure": 251, "with_defects": 125}}, "below_which_half_of_the_heat_is_carried_by_relaxation_times_at_300_K": {"frequency_THz": {"pure": 5.1}, "free_path_nm": {"pure": 820}}, "mean_scattering_rates_of_phonons_at_300_K_per_ns": {"2 THz": {"by_the_defects": 0.12, "by_their_mass_alone": 0.076, "by_their_bonds_alone": 0.038, "in_the_pure_crystal": 1.8}, "3 THz": {"by_the_defects": 0.69, "by_their_mass_alone": 0.44, "by_their_bonds_alone": 0.19, "in_the_pure_crystal": 6.0}, "4 THz": {"by_the_defects": 2.9, "by_their_mass_alone": 1.8, "by_their_bonds_alone": 0.6, "in_the_pure_crystal": 5.9}, "6 THz": {"by_the_defects": 55, "by_their_mass_alone": 22, "by_their_bonds_alone": 3.0, "in_the_pure_crystal": 20}, "8 THz": {"by_the_defects": 130, "by_their_mass_alone": 99, "by_their_bonds_alone": 15, "in_the_pure_crystal": 30}, "12 THz": {"by_the_defects": 64, "by_their_mass_alone": 46, "by_their_bonds_alone": 26, "in_the_pure_crystal": 91}}}, "lowest_resonance": {"frequency_THz": 7.6}, "the_guest's_neighbours": [{"to": "3 C", "distance_Å": 1.89, "stretching_constant_eV_per_Å2": 10.5}, {"to": "1 C", "distance_Å": 1.91, "stretching_constant_eV_per_Å2": 10.5}], "Si's_neighbours_in_the_pure_crystal": [{"to": "4 C", "distance_Å": 1.88, "stretching_constant_eV_per_Å2": 10.5}], "principal_stiffnesses_against_moving_that_atom_alone_eV_per_Å2": {"Fe": [24.3, 24.3, 24.7], "Si in the pure crystal": [26.4, 27.1, 27.1]}}, "PBEsol": {"mean_conductivity_at_300_K_W_per_m_K": {"pure": 415, "1e17 per cm³": 414, "1e18 per cm³": 408, "1e19 per cm³": 363, "1e20 per cm³": 227, "1e21 per cm³": 101}, "defects_per_cm3_that_lower_it_by": {"a tenth": 7.5e+18, "half": 1.4e+20}, "with_1e20_defects_per_cm3": {"fall_at_300_K_percent": 45, "added_thermal_resistivity_at_300_K_m_K_per_kW": 2.0, "conductivity_at_300_K_with_part_of_the_scattering_W_per_m_K": {"the change of mass alone": 268, "the change of the bonds alone": 329}, "other_conductivities_W_per_m_K": {"across c, at 300 K": {"pure": 440, "with_defects": 233}, "along c, at 300 K": {"pure": 363, "with_defects": 216}, "at 200 K": {"pure": 888, "with_defects": 405}, "at 400 K": {"pure": 262, "with_defects": 161}, "at 600 K": {"pure": 151, "with_defects": 106}, "with boundaries that limit free paths to 20 nm, at 300 K": {"pure": 31.6, "with_defects": 25.1}, "with boundaries that limit free paths to 100 nm, at 300 K": {"pure": 92.0, "with_defects": 55.5}, "with boundaries that limit free paths to 1000 nm, at 300 K": {"pure": 230, "with_defects": 113}}, "below_which_half_of_the_heat_is_carried_by_relaxation_times_at_300_K": {"frequency_THz": {"pure": 4.9}, "free_path_nm": {"pure": 850}}, "mean_scattering_rates_of_phonons_at_300_K_per_ns": {"2 THz": {"by_the_defects": 0.15, "by_their_mass_alone": 0.088, "by_their_bonds_alone": 0.054, "in_the_pure_crystal": 2.2}, "3 THz": {"by_the_defects": 0.9, "by_their_mass_alone": 0.53, "by_their_bonds_alone": 0.28, "in_the_pure_crystal": 6.0}, "4 THz": {"by_the_defects": 4.0, "by_their_mass_alone": 2.2, "by_their_bonds_alone": 0.93, "in_the_pure_crystal": 5.8}, "6 THz": {"by_the_defects": 110, "by_their_mass_alone": 30, "by_their_bonds_alone": 5.3, "in_the_pure_crystal": 23}, "8 THz": {"by_the_defects": 100, "by_their_mass_alone": 84, "by_their_bonds_alone": 35, "in_the_pure_crystal": 35}, "12 THz": {"by_the_defects": 72, "by_their_mass_alone": 40, "by_their_bonds_alone": 44, "in_the_pure_crystal": 100}}}, "lowest_resonance": {"frequency_THz": 6.9}, "the_guest's_neighbours": [{"to": "3 C", "distance_Å": 1.88, "stretching_constant_eV_per_Å2": 9.9}, {"to": "1 C", "distance_Å": 1.9, "stretching_constant_eV_per_Å2": 10.0}], "Si's_neighbours_in_the_pure_crystal": [{"to": "4 C", "distance_Å": 1.89, "stretching_constant_eV_per_Å2": 10.1}], "principal_stiffnesses_against_moving_that_atom_alone_eV_per_Å2": {"Fe": [21.8, 21.8, 22.2], "Si in the pure crystal": [24.6, 25.3, 25.3]}}}, "agreement": "At 300 K, 1e20 of these defects per cm³ lower the mean conductivity by 43% in r²SCAN, 44% in HSE06 and 45% in PBEsol. So the methods agree closely on the added resistivity, whose largest value is 1.16 times the smallest. Beside that of the Si that it replaces, the guest's mean stiffness is 12% lower in r²SCAN, 9% lower in HSE06 and 13% lower in PBEsol. In every method the change of mass alone scatters more than that of the bonds. The lowest resonance is at 7.3 THz in r²SCAN, 7.6 THz in HSE06 and 6.9 THz in PBEsol.", "structure": {"host": {"cell_in_Å": {"r²SCAN": {"a": 3.076, "c": 10.071}, "HSE06": {"a": 3.069, "c": 10.048}, "PBEsol": {"a": 3.079, "c": 10.08}}, "sites_in_r²SCAN": [["Si", "2a", 0.0, 0.0, 0.0], ["Si", "2b", 0.3333, 0.6667, 0.25], ["C", "2a", 0.0, 0.0, 0.1874], ["C", "2b", 0.3333, 0.6667, 0.4381]], "starting_structure": "a calculated one from the Alexandria database"}, "the_guest's_place_in_r²SCAN_as_fractions_of_the_cell": [0.335, 0.668, 0.249], "nearby_atoms_in_r²SCAN_in_Å_from_the_guest_with_x_along_a_and_y_in_the_plane_of_a_and_b": [["Fe", 0.0, 0.0, 0.0], ["C", 1.55, 0.89, -0.63], ["C", 0.0, -1.79, -0.63], ["C", -1.55, 0.89, -0.63], ["C", 0.0, 0.0, 1.92], ["Si", 3.07, -0.01, 0.02], ["Si", 1.53, 0.88, -2.52], ["Si", 1.53, 2.67, 0.02], ["Si", 0.0, -1.77, -2.52], ["Si", 0.0, -1.78, 2.52], ["Si", -1.54, 0.88, -2.52], ["Si", -1.54, 0.89, 2.52], ["Si", -1.54, 2.67, 0.01], ["Si", 1.54, -2.66, 0.01], ["Si", 1.54, 0.89, 2.52], ["Si", -3.08, -0.01, 0.02], ["Si", -1.55, -2.66, 0.02]]}, "notes": {"on all the methods": ["These values are for this defect alone, spread at random, with no clusters or precipitates. The higher concentrations may be far more than the crystal can dissolve.", "Spin–orbit coupling is left out.", "In r²SCAN, the added resistivity at 1e20 per cm³ changes by 2.1% without the finest mesh of wavevectors, by relaxation times, and by under 0.1% if the second neighbours' own force constants come from the strain alone.", "In the small supercell, one k-point leaves a force of up to 0.15 eV/Å in r²SCAN on the structure that was relaxed with several. So the defect feels its periodic images strongly there, and the other methods' differences from r²SCAN are less sure.", "The pure crystal's own force constants and scattering rates were calculated once beforehand, in 392 core-hours, which the runs below leave out."]}, "run_times": ["r²SCAN relaxation in VASP, 2 runs (72 to 256 atoms): 326 to 1,409 s each on 32 vCPUs (AMD EPYC, Intel Xeon).", "r²SCAN relaxation in VASP (72 atoms): 62 s on 16 vCPUs (Intel Xeon).", "r²SCAN force constants in VASP (72 atoms): 1,162 s on 16 vCPUs (AMD EPYC).", "the change in the force constants, and the supercell's stability, 4 runs: 2 s each on 4 vCPUs (AMD EPYC, Intel Xeon).", "r²SCAN force constants in VASP, 3 runs (256 atoms): 1,461 to 3,439 s each on 32 vCPUs (AMD EPYC, Intel Xeon).", "the T-matrix, and the Boltzmann equation in phono3py, 3 runs: 229 to 312 s each on 16 vCPUs (AMD EPYC, Intel Xeon).", "the scattering's phase shifts, for any resonances, 3 runs: 93 to 105 s each on 16 vCPUs (AMD EPYC).", "HSE06 relaxation in VASP (72 atoms): 1,107 s on 16 vCPUs (AMD EPYC).", "HSE06 force constants in VASP (72 atoms): 4,253 s on 16 vCPUs (AMD EPYC).", "PBEsol relaxation in VASP (72 atoms): 100 s on 16 vCPUs (AMD EPYC).", "PBEsol force constants in VASP (72 atoms): 463 s on 16 vCPUs (AMD EPYC)."]}